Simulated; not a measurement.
{"formula": "CsNaAl2Cl8", "space_group": "R-3", "property": "refractive index and optical absorption", "method": {"name": "r²SCAN+rVV10 by independent particles, moved to HSE06's gap, without excitons, local fields, phonons or spin–orbit coupling", "program": "dft", "known_error": "In our tests on 54 crystals with direct gaps over 1.2 eV, it missed the refractive index measured below the gap by 3% on average, while Abbe numbers were about a quarter too high, and absorption near the edge was often only half the measured."}, "notes": ["The onsets rest on HSE06's gap, which is too narrow in such halides, and leave out excitons, which lower a real edge and so take back part of that error. In our tests on five, that gap lay from 1.5 eV under the measured edge of absorption to 0.3 above it.", "The remaining notes are on the crystal's structure and ground state.", "The gap of a halide in r²SCAN+rVV10 is typically 25 to 35% too narrow, by our tests."], "structure": {"cell": {"a": 6.426, "c": 27.564}, "sites": [["Cs", "3a", 0, 0, 0], ["Na", "3b", 0, 0, 0.5], ["Al", "6c", 0, 0, 0.25], ["Cl", "6c", 0, 0, 0.3278], ["Cl", "18f", 0.0164, 0.3254, 0.7744]], "relaxed_in": "r²SCAN+rVV10", "starting_structure": "a calculated one from the Alexandria database"}, "values": {"refractive_index_at_long_wavelengths": 1.64, "electronic_permittivity": 2.67, "refractive_index_at_589_nm": 1.65, "birefringence_at_long_wavelengths": 0.004, "birefringence_at_589_nm": 0.005, "abbe_number": 53, "onset_of_direct_absorption_at_1_per_μm_eV": 7.22, "onset_above_band_gap_eV": 0.21, "onset_of_direct_absorption_at_10_per_μm_eV": 7.89, "direct_absorption_at_589_nm_per_μm": 0, "efficiency_of_an_ideal_solar_cell_0.5_μm_thick_by_direct_absorption_percent": 0.0}, "ground_state": {"method": "r²SCAN+rVV10", "program": "dft", "energy_above_hull_meV_per_atom": 0, "magnetic_order": "none"}, "notes_on_the_results": {"notes": ["Every transition is moved up by 0.75 eV, which makes the least direct gap 7.01 eV, as in HSE06. That is also its band gap.", "The transition across r²SCAN+rVV10's least direct gap, at Γ, is weak: its Kane energy 2|p|²/m is 0.71 eV, as a mean over polarisations (1.1 across c and 0.00 along c). That is summed over the 2 transitions within about 0.03 eV of the lowest. The first transition at that point whose mean Kane energy is 1 eV or more lies 0.19 eV higher.", "The polarisations' onsets lie close together: their spread, from where one reaches 1 per μm to where all do, is 0.04 eV.", "Up to 14 eV, the mean ε₂, smoothed by 0.1 eV, has peaks of 4.3 at 9.3 eV and 4.9 at 10.7 eV."]}, "run_times": {"this_property": ["HSE06 single point with band energies (12 atoms, 25 k-points, bands at 4 k-points): 15 s on 16 vCPUs (AMD EPYC).", "r²SCAN+rVV10 single point with independent-particle optics (12 atoms, 49 k-points, 104 bands, k·p interpolation between the k-points): 36 s on 4 vCPUs (Intel Xeon).", "r²SCAN+rVV10 single point with independent-particle optics (12 atoms, 49 k-points, 1 k-point for the optics, 37 empty bands): 26 s on 4 vCPUs (Intel Xeon).", "Together these used 8.1 vCPU-minutes."]}}